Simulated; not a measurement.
{"formula": "Mo2S3", "space_group": "P2_1/m", "property": "relaxed structure and ground state", "method": {"name": "rVV10", "program": "VASP 6.6.1", "in_general": "The crystal is relaxed with density functional theory in VASP, a plane-wave PAW code, using rVV10, a nonlocal van der Waals functional, with spin. DFT starts from a learned potential's guess (PET-MAD or PET-OMat) where that lies near the starting structure, and from the starting structure too where the guess goes far. A few collinear magnetic orders are tried wherever a moment survives, and the relaxation keeps the starting symmetry unless such an order lowers it. All this is at 0 K, for perfectly ordered crystals, without zero-point energy, spin–orbit coupling or a Hubbard U. VASP gives the energies, forces and stresses, and our own optimiser moves the atoms and the cell, with the stress corrected for the finite cutoff."}, "structure": {"cell": {"a": 6.192, "b": 3.243, "c": 8.75, "beta": 102.44}, "sites": [["Mo", "2e", 0.1077, 0.25, 0.1252], ["Mo", "2e", 0.3141, 0.25, 0.5107], ["S", "2e", 0.5072, 0.25, 0.3025], ["S", "2e", 0.7254, 0.25, 0.0152], ["S", "2e", 0.9722, 0.25, 0.6581]], "relaxed_in": "rVV10", "starting_structure": "a measured one from the Crystallography Open Database", "before_relaxation": {"space_group": "P2_1/m", "cell": {"a": 6.092, "b": 3.208, "c": 8.634, "beta": 102.43}, "sites": [["Mo", "2e", 0.108, 0.25, 0.132], ["Mo", "2e", 0.31, 0.25, 0.509], ["S", "2e", 0.505, 0.25, 0.303], ["S", "2e", 0.729, 0.25, 0.016], ["S", "2e", 0.963, 0.25, 0.661]]}}, "values": {"volume_Å3_per_atom": 17.16, "density_g_per_cm3": 5.58, "formation_energy_eV_per_atom": -0.721, "band_gap_eV": 0.0, "magnetic_order": "none"}, "measured": ["Measured at an unlisted temperature: a = 6.092 Å, b = 3.208 Å, c = 8.634 Å and β = 102.43° (Journal of Solid State Chemistry 2, 188, 1970; COD 1527605). The relaxed volume is 4.1% larger. In the measured cell, the relaxed fractional coordinates put every atom within 0.07 Å of its measured place."], "notes_on_the_results": {"notes": ["Relaxed Mo₂S₃: space group P2_1/m, 10 atoms in the primitive cell, 17.16 Å³ per atom, 5.58 g/cm³", "Neighbours: Mo1 has 6 S (1 at 2.36, 2 at 2.40 and 3 at 2.62 Å) and 4 Mo (2 at 2.82 and 2 at 3.24 Å) [MoS₆ octahedron, uneven bonds, angles 76 to 107°]. Mo2 has 6 S at 2.39 to 2.71 Å and 4 Mo (2 at 2.86 and 2 at 3.24 Å) [MoS₆ octahedron, uneven bonds, angles 76 to 107°]. S1 has 4 Mo (1 at 2.39, 2 at 2.40 and 1 at 2.62 Å). S2 has 3 Mo (1 at 2.36 and 2 at 2.40 Å). S3 has 5 Mo (2 at 2.61, 2 at 2.62 and 1 at 2.71 Å).", "Formation energy: −0.721 eV per atom, from bcc Mo (space group Im-3m) and orthorhombic S₈ (space group Fddd).", "Magnetism: no moments. No lower state came from starting with parallel spins. The first, coarse run had moments, which died in the relaxation.", "Band gap (rVV10): none, so it is a metal. The density of states at the Fermi level, averaged over about 0.1 eV, is 0.51 per eV per atom."]}, "run_times": {"this_calculation": ["VASP, rVV10 single point, 4 runs (10 atoms): from 45 s (30 k-points, spin-polarised, light settings) to 2.3 min (140 k-points, spin-polarised, light settings) on 16 vCPUs (AMD EPYC), summing to 6.2 min.", "The learned potential PET-OMat, finite-difference Hessian to precondition DFT's relaxation, 3 runs (10 atoms): 12 to 15 s each on 4 vCPUs (AMD EPYC), summing to 39 s.", "VASP, rVV10 relaxation, 3 runs (10 atoms): from 5.8 min (294 k-points, 3 steps) to 8.8 min (120 k-points, spin-polarised, 4 steps) on 16 vCPUs (AMD EPYC), summing to 23 min.", "VASP, rVV10 single point with band energies (10 atoms, 280 k-points, bands at 216 k-points): 3.9 min on 16 vCPUs (AMD EPYC).", "Together these used 8.8 vCPU-hours."]}}